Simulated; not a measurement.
{"formula": "Zn3Ta2O8", "space_group": "C2/c", "property": "phonon spectrum", "method": {"name": "harmonic phonons by finite displacements in r²SCAN", "program": "The DFT code for the forces and phonopy 4.13 for the interpolation, with our own scripts for the force constants and sums", "known_error": "In our tests of r²SCAN on insulators without moments, the highest optical frequency at Γ, without any longitudinal shift, was typically 1.3% from the measured one (91 crystals) and the entropy at 298 K 1.2% (62), with nine in ten within about 6 and 4%, but one soft polar mode was 30% too low."}, "notes": ["The force constants are from frozen waves at 6 distinct wavevectors, on a superlattice that is at least 12 Å across.", "The LO–TO splitting is from Born charges and ε∞ found by perturbation theory with r²SCAN.", "The sums over the modes are given whether or not the crystal survives to each temperature, and leave out anharmonicity and thermal expansion.", "An instability between the calculated wavevectors could be missed, as could a weak one to a uniform strain.", "The Debye temperature is that of a Debye spectrum with the same mean frequency, and can lie far from the usual one, which rests on the sound waves.", "The dispersion's lines are in the reciprocal axes of the conventional cell, and run from Γ up to the wave that doubles the primitive cell. A point with * is interpolated, which is least sure for the lowest branches, and can make a real mode imaginary. At ζ = 0 the longitudinal modes have their shift for that direction.", "Wavevectors q are in the reciprocal axes of the conventional cell.", "The values leave out spin–orbit coupling.", "The remaining notes are on the crystal's structure and ground state.", "In a wide-gap oxide of Ti, V, Nb, Ta, Mo or W, the gap in r²SCAN is typically 0 to 15% below the measured edge of absorption, by our tests."], "structure": {"cell": {"a": 8.866, "b": 8.41, "c": 9.504, "beta": 116.1}, "sites": [["Zn", "4e", 0, 0.2378, 0.25], ["Zn", "8f", 0.1579, 0.4778, 0.9954], ["Ta", "8f", 0.0813, 0.1424, 0.6272], ["O", "8f", 0.04, 0.1014, 0.1045], ["O", "8f", 0.0548, 0.3639, 0.5905], ["O", "8f", 0.15, 0.1345, 0.8552], ["O", "8f", 0.1968, 0.3767, 0.3547]], "relaxed_in": "r²SCAN", "starting_structure": "a calculated one from the Materials Project"}, "values": {"has_imaginary_modes": false, "highest_frequency_cm-1": 831, "optical_frequencies_at_gamma_cm-1": [69, 71, 73, 80, 91, 98, 106, 107, 111, 118, 120, 128, 130, 143, 145, 148, 155, 165, 171, 192, 209, 210, 216, 220, 228, 235, 238, 243, 246, 247, 259, 277, 278, 284, 285, 298, 300, 303, 304, 325, 339, 356, 374, 386, 416, 421, 424, 441, 459, 463, 468, 476, 490, 496, 498, 505, 515, 526, 541, 550, 595, 595, 623, 639, 641, 655, 662, 680, 703, 708, 722, 777, 797, 814, 823], "frequencies_at_zone_boundary_cm-1": {"q = (0, 0, 1/2)": [47, 47, 52, 52, 73, 73, 82, 82, 101, 101, 107, 107, 122, 122, 132, 132, 144, 144, 151, 151, 167, 167, 186, 186, 217, 217, 224, 224, 243, 243, 254, 254, 258, 258, 272, 272, 283, 283, 303, 303, 310, 310, 334, 334, 367, 367, 402, 402, 430, 430, 453, 453, 474, 474, 492, 492, 494, 494, 527, 527, 538, 538, 578, 578, 624, 624, 648, 648, 673, 673, 703, 703, 725, 725, 786, 786, 820, 820], "q = (1/2, 1/2, 0)": [51, 56, 57, 62, 75, 82, 92, 95, 102, 110, 113, 116, 124, 130, 131, 138, 142, 160, 168, 173, 179, 182, 191, 192, 194, 201, 215, 225, 226, 230, 232, 243, 250, 256, 265, 277, 282, 295, 296, 308, 314, 319, 335, 337, 358, 366, 393, 414, 424, 434, 436, 461, 470, 472, 488, 492, 497, 503, 519, 526, 529, 539, 584, 589, 614, 630, 633, 643, 661, 669, 678, 717, 720, 778, 789, 804, 805, 827], "q = (1/2, 1/2, 1/2)": [54, 54, 58, 71, 76, 79, 87, 100, 102, 108, 110, 118, 129, 134, 136, 141, 148, 149, 167, 170, 172, 179, 185, 188, 199, 208, 209, 217, 222, 226, 240, 252, 258, 259, 266, 267, 284, 288, 300, 304, 319, 325, 331, 335, 363, 370, 399, 416, 423, 437, 443, 460, 465, 473, 488, 492, 496, 499, 514, 526, 537, 555, 578, 582, 613, 621, 634, 645, 659, 679, 696, 697, 725, 773, 791, 797, 811, 826], "q = (1, 0, 1/2)": [58, 58, 76, 76, 88, 88, 97, 97, 106, 106, 121, 121, 132, 132, 143, 143, 152, 152, 156, 156, 186, 186, 200, 200, 208, 208, 213, 213, 224, 224, 245, 245, 252, 252, 273, 273, 276, 276, 314, 314, 327, 327, 338, 338, 368, 368, 393, 393, 442, 442, 454, 454, 471, 471, 490, 490, 496, 496, 516, 516, 534, 534, 558, 558, 607, 607, 644, 644, 671, 671, 708, 708, 758, 758, 787, 787, 820, 820], "q = (1, 0, 0)": [59, 70, 73, 73, 82, 90, 92, 101, 110, 112, 118, 118, 133, 133, 141, 142, 147, 162, 168, 170, 174, 179, 184, 199, 200, 209, 219, 220, 224, 228, 243, 245, 255, 259, 264, 280, 280, 285, 291, 307, 321, 332, 333, 351, 365, 373, 390, 397, 409, 446, 452, 463, 465, 468, 488, 498, 501, 508, 509, 518, 531, 538, 550, 582, 592, 611, 649, 651, 662, 667, 704, 721, 728, 775, 782, 794, 810, 829]}, "dispersion_cm-1": {"(ζ, 0, 0)": {"ζ = 0": [0, 0, 0, 69, 71, 73, 80, 91, 98, 106, 107, 111, 118, 120, 128, 130, 143, 145, 149, 162, 165, 171, 192, 210, 215, 216, 220, 231, 235, 238, 243, 246, 247, 259, 277, 280, 284, 285, 298, 300, 303, 306, 339, 341, 356, 374, 396, 416, 421, 424, 459, 463, 468, 470, 476, 496, 497, 505, 515, 522, 526, 541, 564, 595, 595, 623, 641, 655, 662, 680, 703, 708, 722, 742, 797, 797, 814, 823], "ζ = 1/2*": [43, 50, 65, 70, 77, 89, 90, 91, 100, 102, 112, 119, 128, 133, 139, 141, 144, 148, 150, 163, 181, 183, 187, 198, 204, 205, 214, 220, 229, 235, 244, 245, 250, 262, 270, 275, 279, 288, 301, 307, 309, 320, 333, 345, 362, 366, 398, 409, 416, 435, 446, 467, 472, 476, 482, 483, 504, 508, 512, 520, 533, 539, 552, 596, 608, 617, 637, 647, 660, 671, 697, 703, 737, 759, 794, 795, 815, 824], "ζ = 1": [59, 70, 73, 73, 82, 90, 92, 101, 110, 112, 118, 118, 133, 133, 141, 142, 147, 162, 168, 170, 174, 179, 184, 199, 200, 209, 219, 220, 224, 228, 243, 245, 255, 259, 264, 280, 280, 285, 291, 307, 321, 332, 333, 351, 365, 373, 390, 397, 409, 446, 452, 463, 465, 468, 488, 498, 501, 508, 509, 518, 531, 538, 550, 582, 592, 611, 649, 651, 662, 667, 704, 721, 728, 775, 782, 794, 810, 829]}, "(0, ζ, 0)": {"ζ = 0": [0, 0, 0, 69, 71, 73, 80, 91, 98, 106, 107, 112, 118, 120, 128, 130, 145, 148, 152, 155, 165, 171, 205, 209, 210, 215, 220, 228, 235, 238, 243, 246, 247, 261, 277, 278, 284, 298, 298, 303, 304, 311, 325, 339, 356, 382, 386, 418, 421, 424, 441, 463, 468, 476, 490, 496, 496, 498, 508, 515, 541, 550, 562, 595, 623, 628, 639, 641, 655, 680, 702, 708, 722, 756, 777, 814, 816, 823], "ζ = 1/2*": [41, 51, 63, 63, 73, 87, 91, 97, 103, 106, 110, 115, 127, 128, 130, 134, 147, 158, 159, 162, 168, 174, 197, 199, 209, 210, 213, 219, 234, 235, 239, 245, 248, 248, 275, 282, 287, 288, 293, 305, 316, 317, 331, 343, 364, 370, 382, 405, 424, 434, 437, 465, 467, 470, 492, 493, 494, 506, 514, 519, 534, 555, 570, 596, 600, 620, 632, 646, 666, 675, 686, 723, 725, 769, 786, 805, 805, 831], "ζ = 1": [59, 70, 73, 73, 82, 90, 92, 101, 110, 112, 118, 118, 133, 133, 141, 142, 147, 162, 168, 170, 174, 179, 184, 199, 200, 209, 219, 220, 224, 228, 243, 245, 255, 259, 264, 280, 280, 285, 291, 307, 321, 332, 333, 351, 365, 373, 390, 397, 409, 446, 452, 463, 465, 468, 488, 498, 501, 508, 509, 518, 531, 538, 550, 582, 592, 611, 649, 651, 662, 667, 704, 721, 728, 775, 782, 794, 810, 829]}, "(0, 0, ζ)": {"ζ = 0": [0, 0, 0, 69, 71, 73, 80, 91, 98, 106, 107, 111, 118, 120, 128, 130, 143, 145, 148, 157, 165, 171, 192, 209, 210, 215, 225, 235, 238, 243, 246, 247, 252, 259, 277, 283, 284, 285, 298, 300, 303, 317, 328, 339, 356, 374, 397, 416, 421, 424, 459, 463, 468, 476, 477, 493, 496, 505, 515, 526, 540, 541, 565, 595, 623, 625, 641, 655, 662, 680, 703, 708, 722, 727, 777, 797, 814, 823], "ζ = 1/4*": [26, 28, 44, 64, 65, 74, 79, 90, 100, 105, 107, 110, 119, 122, 130, 131, 140, 147, 148, 154, 165, 171, 189, 195, 214, 217, 222, 231, 242, 243, 249, 252, 254, 258, 273, 278, 283, 284, 299, 305, 306, 314, 329, 338, 360, 372, 398, 409, 424, 430, 455, 457, 470, 480, 483, 488, 497, 499, 521, 529, 534, 543, 569, 589, 623, 625, 643, 653, 666, 678, 702, 706, 723, 727, 780, 793, 816, 823], "ζ = 1/2": [47, 47, 52, 52, 73, 73, 82, 82, 101, 101, 107, 107, 122, 122, 132, 132, 144, 144, 151, 151, 167, 167, 186, 186, 217, 217, 224, 224, 243, 243, 254, 254, 258, 258, 272, 272, 283, 283, 303, 303, 310, 310, 334, 334, 367, 367, 402, 402, 430, 430, 453, 453, 474, 474, 492, 492, 494, 494, 527, 527, 538, 538, 578, 578, 624, 624, 648, 648, 673, 673, 703, 703, 725, 725, 786, 786, 820, 820]}}, "density_of_states": {"bin_width_cm-1": 50, "percent_of_modes": [1, 9, 12, 9, 10, 9, 7, 4, 5, 8, 6, 3, 4, 4, 3, 3, 3]}, "mean_frequency_cm-1": 355, "mean_frequency_by_element_cm-1": {"Zn": 186, "Ta": 175, "O": 464}, "debye_temperature_of_the_mean_frequency_K": 681, "widest_gap_cm-1": 0, "zero_point_energy_meV_per_atom": 66.0, "vibrational_free_energy_meV_per_atom": {"50 K": 66, "100 K": 64, "200 K": 53, "298 K": 36, "600 K": -55, "1000 K": -231}, "vibrational_entropy_J_per_K_mol_atoms": {"50 K": 1.8, "100 K": 5.9, "200 K": 14.0, "298 K": 20.9, "600 K": 35.8, "1000 K": 48.0}, "isochoric_heat_capacity_J_per_K_mol_atoms": {"50 K": 3.6, "100 K": 8.5, "200 K": 15.3, "298 K": 19.0, "600 K": 23.1, "1000 K": 24.2}, "isochoric_specific_heat_at_298_K_J_per_g_K": 0.361, "mean_on_site_force_constant_N_per_m": {"Zn": 174, "Ta": 532, "O": 239}, "rms_displacement_along_one_axis_at_298_K_Å": {"Zn": 0.091, "Ta": 0.072, "O": 0.089}, "rms_displacement_along_one_axis_at_0_K_Å": {"Zn": 0.043, "Ta": 0.029, "O": 0.055}, "rms_displacement_by_axis_at_298_K_Å": {"Zn": {"a": 0.083, "b": 0.091, "c": 0.097}, "Ta": {"a": 0.07, "b": 0.072, "c": 0.067}, "O": {"a": 0.086, "b": 0.088, "c": 0.089}}}, "ground_state": {"method": "r²SCAN", "program": "dft", "energy_above_hull_meV_per_atom": 0, "magnetic_order": "none"}, "notes_on_the_results": {"notes": ["The optical frequencies at Γ are without the shift of the longitudinal modes, which takes none above the highest.", "The zone's boundary is listed only where a wave doubles the cell. The softest mode there has 55% of its kinetic energy on Ta, 30% on Zn and 15% on O.", "The spectrum has no gap wider than 6 cm⁻¹."]}, "run_times": {"this_property": ["r²SCAN single point (26 atoms, 4×4×4 k-mesh): 25 s on 4 vCPUs (AMD EPYC).", "r²SCAN single point, 178 runs: from 10 s (26 atoms, 4×4×4 k-mesh) to 64 s (52 atoms, 32 k-points) on 16 vCPUs, summing to 84 min.", "r²SCAN DFPT permittivity and Born charges with their ground state (26 atoms, 32 k-points, further k-points of its own for the field's response): 24 s on 16 vCPUs (AMD EPYC).", "phonopy, phonon spectrum and thermal properties from given force constants (26 atoms): 13 s on 4 vCPUs (AMD EPYC).", "phonopy, phonon density of states from given force constants (26 atoms): 4 s on 4 vCPUs (AMD EPYC).", "phonopy, phonon dispersion from given force constants (26 atoms): 2 s on 4 vCPUs (AMD EPYC).", "Together these used 23 vCPU-hours."]}}